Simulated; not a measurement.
{"formula": "W4BeB3", "space_group": "Pmm2", "property": "plasma frequency and Fermi velocity", "method": {"name": "r²SCAN", "program": "The DFT code and BoltzTraP2 26.3.1", "known_error": "In our tests on 28 metals, its plasma frequencies missed the measured ones by 13% in the median and were mostly too high, most of all in the magnets Fe and FeSn, at 1.7 and 2.6 times the measured."}, "notes": ["BoltzTraP2 interpolated the bands from 420 irreducible k-points. The sums over the Fermi surface are at 300 K, without spin–orbit coupling. The plasma frequency is Drude's, unscreened. All electrons are taken to have one mean free path λ, which isn't calculated. Correlations that make electrons heavier are left out."], "values": {"plasma_frequency_eV": 6.09, "rms_fermi_velocity_1e5_m_per_s": 6.45, "resistivity_times_mean_free_path_1e-16_ohm_m2": 9.52, "lowest_plasma_frequency_eV": 5.4, "highest_plasma_frequency_eV": 6.8, "resistivity_times_mean_free_path_along_best_axis_1e-16_ohm_m2": 7.35, "resistivity_times_mean_free_path_along_worst_axis_1e-16_ohm_m2": 11.8}, "structure": {"cell": {"a": 3.131, "b": 3.173, "c": 8.507}, "sites": [["W", "1a", 0, 0, 0], ["W", "1b", 0, 0.5, 0.4944], ["W", "1c", 0.5, 0, 0.2868], ["W", "1d", 0.5, 0.5, 0.7933], ["Be", "1a", 0, 0, 0.7078], ["B", "1b", 0, 0.5, 0.2042], ["B", "1c", 0.5, 0, 0.5775], ["B", "1d", 0.5, 0.5, 0.0819]], "relaxed_in": "r²SCAN", "starting_structure": "a calculated one from the Alexandria database"}, "ground_state": {"method": "r²SCAN", "program": "dft", "energy_above_hull_meV_per_atom": 9, "magnetic_order": "none"}, "notes_on_the_results": {"notes": ["The plasma frequency is 6.80 eV along a, 5.99 along c and 5.40 along b, with a root mean square of 6.09. On their own k-mesh, these sums have 0.36 states per eV and atom at the Fermi level.", "The resistivity times λ is 7.35 × 10⁻¹⁶ Ω m² along a, 10.6 along c and 11.8 along b, with a harmonic mean of 9.52."]}, "run_times": {"this_property": ["r²SCAN single point with band energies (8 atoms, 486 k-points, bands at 168 k-points): 11 s on 4 vCPUs (AMD EPYC).", "r²SCAN single point with band energies, 2 runs (8 atoms, 486 k-points): 6 s (bands at 320 k-points) and 7 s (bands at 420 k-points) on 16 vCPUs (AMD EPYC).", "BoltzTraP2, band interpolation and Boltzmann transport, 2 runs (8 atoms, 5 bands): 8 s (168 irreducible k-points) and 11 s (420 irreducible k-points) on 4 vCPUs (AMD EPYC).", "Together these used 5.5 vCPU-minutes."]}}